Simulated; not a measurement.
{"formula": "TlFe3F9", "space_group": "Amm2", "property": "Bader charges", "method": {"name": "r²SCAN+U (U = 2.5 eV on Fe), with Bader's analysis of the density", "program": "our DFT code", "known_error": "In our tests on over 100 crystals, our DFT code's and VASP's mean charges of an element differed by 0.01 e in the median, and by about 0.3 e at most, in perchlorates, where our DFT code's match a calculation with all the electrons."}, "notes": ["Sites are numbered by element in the order of the structure's list, and are given only where an element's atoms differ by 0.05 e or more.", "A Bader charge is not an oxidation state: in a salt it's usually smaller, and in an alloy it also counts how the atoms share the space.", "Our own script averages the atoms' charges, and gives any maximum of the density on a bond between two like atoms of a non-metal or metalloid to those atoms.", "The values leave out spin–orbit coupling.", "The remaining notes are on the crystal's structure and ground state.", "In our tests on five chlorides and bromides, the gap in r²SCAN with a U was up to 1.5 eV too narrow. We have tested no fluoride, whose gap may be several eV too narrow.", "r²SCAN+U can choose the wrong magnetic order, or give one to a crystal that really has none.", "With a U, an order of the d orbitals can distort a crystal far more than it really does."], "structure": {"cell": {"a": 3.898, "b": 13.078, "c": 7.62}, "sites": [["Tl", "2a", 0, 0, 0], ["Fe", "2b", 0.5, 0, 0.4098], ["Fe", "4e", 0.5, 0.2476, 0.6528], ["F", "2a", 0, 0, 0.3744], ["F", "4d", 0, 0.2462, 0.1515], ["F", "4e", 0.5, 0.1054, 0.1884], ["F", "4e", 0.5, 0.1061, 0.6109], ["F", "4e", 0.5, 0.2209, 0.9026]], "relaxed_in": "r²SCAN+U (U = 2.5 eV on Fe)", "starting_structure": "a calculated one from the Alexandria database"}, "values": {"mean_charges_e": {"Tl": 0.9, "Fe": 1.99, "F": -0.76}, "charges_of_unlike_sites_e": {"Fe1": 1.63, "Fe2": 2.16}, "mean_basin_volumes_Å3": {"Tl": 32.8, "Fe": 8.1, "F": 15.1}}, "ground_state": {"method": "r²SCAN+U", "program": "our DFT code", "energy_above_hull_meV_per_atom": 6, "magnetic_order": "antiferromagnetic"}, "notes_on_the_results": {"notes": ["The remaining notes are on the crystal's structure and ground state.", "The crystal's relaxation began in space group P6/mmm with 13 atoms in the primitive cell, and didn't keep that symmetry."]}, "run_times": {"this_property": ["Our DFT code, r²SCAN+U single point with Bader charges (26 atoms, 5×5×5 k-mesh, spin-polarised): 3.1 min on 16 vCPUs (Intel Xeon)."]}}